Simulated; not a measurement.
{"formula": "ScHfFeIr", "space_group": "F-43m", "property": "core-level shift in X-ray photoemission", "of": {"line": "Fe 2p", "reference": "LaFePO, in space group 129"}, "method": {"name": "r²SCAN without spin–orbit coupling, with a core electron lifted to the Fermi level on one atom in a supercell of 32 atoms, and the valence electrons relaxed (ΔSCF). Our own script subtracts the reference crystal's result", "program": "VASP 6.6.1", "known_error": "Our only tests on magnets were ten lines of Fe, Co, Ni, NiO, Co₃Sn₂S₂, CuBi₂O₄ and VN (to which r²SCAN gives moments), of which divalent Cu's lay 1.5 eV below the measured one, and the others from 0.7 below to 0.4 above, while in ionic oxides without moments most lines were about 1 eV too high."}, "notes": ["A positive shift is a higher binding energy than the reference's. The initial-state part is from the level's depth in the ground state, and the screening part is positive where the hole is screened less well than in the reference. Satellites, vibrations and surfaces are left out.", "The level's depth is from the crystal's own cell, and the screening part from two runs of the supercell with the same settings, with the hole and without. There the hole's atom is a species of its own, and the others may have softer PAW files.", "The reference was calculated at its structure as relaxed in r²SCAN.", "The remaining notes are on the crystal's structure and ground state.", "r²SCAN puts the magnetic metals Cr, Fe and Co too low in energy beside many of their compounds, so one that has been made can seem unstable, most of all where that element is among its competing phases.", "r²SCAN can give a metal moments that are too large, or that the real one lacks, and can choose the wrong order."], "caution": "Some of these results are doubtful; see the notes after them.", "values": {"binding_energy_shift_eV": null, "counted_from": "the Fermi level", "reference_counted_from": "the Fermi level"}, "structure": {"cell": {"a": 6.383}, "sites": [["Sc", "4a", 0, 0, 0], ["Hf", "4b", 0.5, 0.5, 0.5], ["Fe", "4c", 0.25, 0.25, 0.25], ["Ir", "4d", 0.75, 0.75, 0.75]], "relaxed_in": "r²SCAN", "starting_structure": "a calculated one from the Alexandria database"}, "ground_state": {"method": "r²SCAN", "program": "our DFT code", "energy_above_hull_meV_per_atom": 86, "magnetic_order": "antiferromagnetic"}, "notes_on_the_results": {"notes": ["Without any hole, VASP's electrons ended with other moments, and so not in the crystal's own state. These numbers are that other state's, and aren't counted as this crystal's values.", "These are the figures that aren't counted. Fe: 707.25 eV, which is 0.45 higher than in LaFePO: +0.26 from the level's depth in the ground state, and +0.19 from the screening of the hole.", "The spins were started in the crystal's antiferromagnetic order. The reference, LaFePO, is calculated with no moments allowed, so any shift includes what the moments themselves do. The calculated moment on Fe, if it is real, would split the line into a multiplet. That is left out, since the level is averaged over both spins, so a spectrum's tallest peak may lie elsewhere.", "The remaining notes are on the crystal's structure and ground state.", "In its magnetic order, a distortion strains the crystal by up to 0.5%, which is averaged out in the structure that is given."]}, "run_times": {"this_property": ["VASP, r²SCAN ground state with its core levels, 2 runs (8 atoms): 8.3 min (640 k-points, spin-polarised) and 13 min (648 k-points) on 16 vCPUs.", "VASP, r²SCAN ΔSCF core-level binding energy from a ground state and a core-hole run, 2 runs: 29 min (32 atoms, 75 k-points, spin-polarised) and 51 min (64 atoms, 3×3×3 k-mesh) on 16 vCPUs.", "Together these used 27 vCPU-hours.", "Its runs, timed or not, include those on its reference."]}}